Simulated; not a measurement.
{"formula": "MgRuAs", "space_group": "P-62m", "property": "electric field gradients and quadrupole couplings", "method": {"name": "r²SCAN", "program": "dft", "known_error": "In our tests on 74 crystals, 83 quadrupole couplings of various elements lay typically 10% from the measured ones, and within 25% four times in five, though small ones can be far off."}, "notes": ["The gradients are for atoms at rest. Vzz is the tensor's principal value of largest size. A coupling is the size of eQVzz/h, for the isotope's tabulated quadrupole moment Q (Stone, IAEA, INDC(NDS)-0833, 2021). A site's number counts its element's sites in the structure's order."], "caution": "Some of these results are doubtful; see the notes after them.", "values": {"sites": {"Mg": {"Vzz_1e21_V_per_m2": -0.66, "asymmetry": 0.81, "isotope": "25Mg", "quadrupole_coupling_size_MHz": 3.18, "highest_NQR_line_MHz": 0.868}, "Ru": {"Vzz_1e21_V_per_m2": 7.32, "asymmetry": 0.51, "isotope": "101Ru", "quadrupole_coupling_size_MHz": 81.5, "highest_NQR_line_MHz": 23.3}, "As1": {"Vzz_1e21_V_per_m2": -6.82, "asymmetry": 0.0, "Vzz_axis": "along c", "isotope": "75As", "quadrupole_coupling_size_MHz": 51.3, "highest_NQR_line_MHz": 25.6}, "As2": {"Vzz_1e21_V_per_m2": 2.98, "asymmetry": 0.0, "Vzz_axis": "along c", "isotope": "75As", "quadrupole_coupling_size_MHz": 22.4, "highest_NQR_line_MHz": 11.2}}}, "structure": {"cell": {"a": 6.702, "c": 3.605}, "sites": [["Mg", "3f", 0.4017, 0, 0], ["Ru", "3g", 0.749, 0, 0.5], ["As", "1a", 0, 0, 0], ["As", "2d", "1/3", "2/3", 0.5]], "relaxed_in": "r²SCAN", "starting_structure": "a calculated one from the Alexandria database"}, "ground_state": {"method": "r²SCAN", "program": "dft", "energy_above_hull_meV_per_atom": 81, "magnetic_order": "none"}, "notes_on_the_results": {"notes": ["By Löwdin's projections, As1's p orbital along the axis of Vzz holds 1.22 electrons, and the two across it 1.26 each on average; As2's p orbital along the axis of Vzz holds 1.46 electrons, and the two across it 1.42 each on average. These counts move charge from anions to cations, so they compare only between sites with like neighbours, and to about 0.03 electron. In our tests an imbalance of under 0.2 electron followed the gradient poorly.", "At Mg and Ru, a coarser mesh of k-points may change the gradient by up to a quarter, or by 0.04 × 10²¹ V/m² where it is small.", "Where the asymmetry is near 1, Vzz's sign and axis say little.", "The remaining notes are on the crystal's structure and ground state.", "Another structure of this formula, one from Alexandria in space group P4/nmm, lies 25 meV per atom below the crystal."]}, "run_times": {"this_property": ["r²SCAN single point with electric field gradients (9 atoms, 3,312 k-points): 10 s on 16 vCPUs (AMD EPYC).", "r²SCAN single point with electric field gradients (9 atoms, 1,800 k-points): 72 s on 4 vCPUs (Intel Xeon).", "r²SCAN single point (9 atoms, 896 k-points): 51 s on 4 vCPUs (Intel Xeon).", "Together these used 11 vCPU-minutes."]}}